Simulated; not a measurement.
{"formula": "CdO", "space_group": "P6_3mc", "property": "band gap under pressure", "method": {"name": "r²SCAN, from cells of slightly less and more volume with the shape and atoms relaxed, at 0 K", "program": "dft", "known_error": "In our tests of r²SCAN on nine mostly stiff crystals without moments, the gap's dE/d ln V was on average 1.0 eV from the measured one and its dE/dP 7 meV per GPa, though a soft crystal's error per GPa can be many times that."}, "notes": ["The remaining notes are on the crystal's structure and ground state.", "The gap of an oxide of Zn, Cd, In or tetravalent Sn in r²SCAN is often half the real one."], "caution": "Some of these results are doubtful; see the notes after them.", "structure": {"cell": {"a": 3.608, "c": 11.568}, "sites": [["Cd", "2a", 0, 0, 0], ["Cd", "2b", "1/3", "2/3", 0.2503], ["O", "2a", 0, 0, 0.1909], ["O", "2b", "1/3", "2/3", 0.4404]], "relaxed_in": "r²SCAN", "starting_structure": "a calculated one from the Alexandria database"}, "values": {"gap_slope_with_pressure_meV_per_GPa": -1.5, "gap_slope_with_log_volume_eV": 0.17, "least_direct_gap_slope_with_log_volume_eV": 0.17, "hydrostatic_bulk_modulus_GPa": 107}, "measured": ["Measured on CdO (Fm-3m): bulk modulus 140 GPa.", "Measured on CdO (Fm-3m): bulk modulus 150 GPa (powder, high-pressure X-ray diffraction).", "Measured on CdO (monteponite, Fm-3m): bulk modulus 148 GPa (298 K, isothermal, K' fixed at 4)."], "ground_state": {"method": "r²SCAN", "program": "dft", "energy_above_hull_meV_per_atom": 87, "band_gap_eV": 0.1, "magnetic_order": "none"}, "notes_on_the_results": {"notes": ["With 1% less and more volume (steps of 0.01 in ln V), and the shape and atoms relaxed, the pressure changes by +1.10 and −1.05 GPa, which is a bulk modulus of 107 GPa. Each 1% of volume changes a by 0.29% and c by 0.42%.", "The r²SCAN gap changes by −2 meV when squeezed and by +1 meV when stretched, so dE/d ln V is 0.17 eV and dE/dP is −1.5 meV per GPa.", "The gap stays direct, so the least direct gap has nearly the same slope.", "A slope of under 1 eV in the volume is within the method's error, so even its sign is unsure.", "The remaining notes are on the crystal's structure and ground state.", "The crystal lies 87 meV per atom above another structure of this formula, a measured one (COD 9006671) in space group Fm-3m."]}, "run_times": {"this_property": ["r²SCAN relaxation in a fixed cell, 5 runs (8 atoms, 400 k-points): from 10 s (1 step) to 19 s (4 steps) on 4 vCPUs (AMD EPYC), summing to 75 s.", "r²SCAN single point with band energies, 3 runs (8 atoms, 243 k-points, bands at 101 k-points): 14 to 15 s each on 4 vCPUs (AMD EPYC), summing to 43 s.", "Together these used 7.9 vCPU-minutes."]}}